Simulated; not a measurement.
{"formula": "MgCd4Se5", "space_group": "I-4", "property": "point defect", "of": {"defect": "Li on Mg's site"}, "method": {"name": "r²SCAN+rVV10 supercell at one k-point, searched from several starting structures in PBEsol, corrected for its size, and set against HSE06's band edges", "program": "VASP 6.6.1, with our DFT code for the band edges and the permittivity, and pydefect 0.10.1 for the correction", "known_error": "Twenty-four acceptors' levels were 0.26 eV from measured ones on average, and mostly too deep, and localised holes were up to 0.8 eV too deep; formation energies were 0.5 eV off for Schottky and Frenkel pairs, nearly all in halides, and a like calculation of neutral oxygen vacancies was 0.8 eV off."}, "notes": ["Charges from +1 to −1 were calculated, in a supercell of 50 atoms whose images lie 9.6 Å apart. There, at one mean-value k-point, away from Γ, VASP relaxed ten defect structures with PBEsol, and then, with r²SCAN+rVV10, the best at each charge that the defect held. A relaxation stops, often at its first step in the second functional, once it is predicted to gain under 4 meV more in the first or 8 meV in the second, and that gain is counted. One that runs out of steps may have up to 50 meV left. The size correction (after Kumagai and Oba) uses a static permittivity of 9.0.", "The remaining notes are on the crystal's structure and ground state.", "The gap in r²SCAN+rVV10 is typically 20 to 30% too narrow, by our tests."], "caution": "Some of these results are doubtful; see the notes after them.", "structure": {"cell": {"a": 9.589, "c": 6.065}, "sites": [["Mg", "2a", 0, 0, 0], ["Cd", "8g", 0.1003, 0.2984, 0.5008], ["Se", "2c", 0, 0.5, 0.25], ["Se", "8g", 0.0973, 0.8044, 0.757]], "relaxed_in": "r²SCAN+rVV10", "starting_structure": "a calculated one, made by putting other elements into a structure from the Materials Project or the Crystallography Open Database and relaxing it with the learned potential PET-OMat"}, "values": {"host_band_gap_eV": 1.94, "stable_charges": [1, 0, -1], "transition_levels": [{"charges": "+1/0", "above_valence_band_eV": null, "below_conduction_band_eV": null}, {"charges": "0/-1", "above_valence_band_eV": 0.29, "below_conduction_band_eV": 1.65}], "formation_energy_with_fermi_level_at_valence_band_top_eV": {"+1": 1.05, "0": 1.07, "-1": 1.36}, "formation_energy_with_fermi_level_in_mid_gap_eV": 0.39, "growth_for_these_energies": {"favours_the_defect": "most", "chemical_potentials_from_elements_at_0_K_eV": {"Li": -2.1, "Mg": -2.88}, "in_equilibrium_with": ["the phases into which the crystal would decompose, in its place", "solid MgSe from the Materials Project", "solid Li₂Se from the Materials Project", "solid MgSe₂ from the Materials Project"]}, "unpaired_electrons": {"+1": 0, "0": 1, "-1": 0}}, "ground_state": {"method": "r²SCAN+rVV10", "program": "our DFT code", "energy_above_hull_meV_per_atom": 6, "magnetic_order": "none"}, "notes_on_the_results": {"notes": ["Aligned by the mean electrostatic potential, HSE06's valence-band top lies 0.28 eV below r²SCAN+rVV10's, and its conduction-band bottom 0.21 eV above r²SCAN+rVV10's, whose gap is 1.44 eV with the supercell's settings. Unless it is said below, a deep level stays put while those edges move, so its depth changes by that edge's shift.", "The level (+1/0) isn't settled, since if the localised hole comes out too deep, it comes out too near the valence band. The crossing (+1/−1) doesn't depend on that, and lies 0.16 eV above the valence-band top. At the level (0/−1) the hole is localised on a single Se (one with 3 Cd and 1 Li neighbours), though it is at the point of spreading. Its energy is taken from the orbital that it empties, in the distorted cell with that orbital filled, since r²SCAN would spread it out, and moves with the valence-band top from r²SCAN to HSE06. In our tests holes that spread this far over their neighbours came out 0.2 to 0.3 eV too deep in a cell of the usual size. So this acceptor may really be shallow.", "At a charge of −1, it has 4 Se at 2.50 Å, where Mg had 4 Se at 2.56 Å. At a charge of +1, it has 4 Se at 2.39 to 2.55 Å, where Mg had 4 Se at 2.56 Å, and lies 0.5 Å off the site, and 2 Se atoms have moved 0.9 Å off their sites, and two Se have formed a bond of 2.43 Å. At a charge of 0 the defect has the localised hole. 39% of its orbital is on one Se, with 7% on another Se nearby. The first Se's bond to Li, of 2.50 Å, lengthens by 0.33 Å, and its 3 bonds to Cd, of 2.61 Å, lengthen by between 0.04 and 0.07 Å. The Se moves 0.25 Å relative to those neighbours.", "These energies put the crystal 6 meV per atom above its competing phases of other formulas, which is within the functional's error, so it is taken as level with them, which narrows the chemical potentials' range or fixes them.", "The following capture's numbers are only for information, and aren't settled, since the carrier is loosely trapped, and in GaN such a one's emission came out 0.8 eV too low. At a charge of 0 the defect can capture an electron from the conduction-band bottom, which frees 1.65 eV. The atoms then move, by 3.7 amu^½ Å in mass-weighted distance, and give 0.35 eV to phonons, so the emission peaks at 1.30 eV. Of that relaxation, 0.09 eV is the correction for the cell's size, mostly for the ions' polarisation beyond it. The motion and its forces are only those within the cell. By the forces that set off that motion, the phonons' mean energy is 25 meV, and so the Huang–Rhys factor is 14. That makes the band 0.22 eV wide at half its height in the cold, and 0.33 eV at 300 K. The two states' parabolas cross 1.2 eV up, which is the classical barrier to capture without light. Any error in HSE06's gap passes into these energies.", "These numbers aren't settled, and are only for information. Counted from the valence-band top, the runs put the level (+1/0) at 0.02 eV.", "With the Fermi level less than 0.58 eV below the conduction-band bottom its energy is below zero, so it would form until it had pushed the Fermi level back.", "The charge 0 is stable by only 0.13 eV, which is within this method's error, so it may not be stable at all. This Li has no valence electron left to give once the defect's charge is −1, so at +1 the further holes are on the host's atoms. Only the nearest neighbours are listed, so longer bonds may be left out."]}, "run_times": {"this_property": ["Our DFT code, r²SCAN single point, 2 runs (10 atoms): 7 s (32 k-points) and 14 s (160 k-points) on 4 vCPUs (AMD EPYC).", "Our DFT code, r²SCAN single point with band energies, 2 runs (10 atoms, 32 k-points): 7 s (bands at 3 k-points) and 23 s (bands at 45 k-points) on 4 vCPUs (AMD EPYC).", "Our DFT code, HSE06 single point (10 atoms, 45 k-points): 44 s on 16 vCPUs (Intel Xeon).", "Our DFT code, r²SCAN single point with band energies (10 atoms, 81 k-points, bands at 4 k-points): 11 s on 4 vCPUs (AMD EPYC).", "Our DFT code, r²SCAN DFPT Γ-point phonons, permittivity and Born charges with their ground state (10 atoms, 48 k-points, 192-point k-mesh for the density and further k-points of its own for the field's response): 6.6 min on 4 vCPUs (Intel Xeon Platinum 8488C).", "pydefect, finite-size charge corrections, 12 runs: 2 to 3 s each on 4 vCPUs, summing to 30 s.", "Its runs, timed or not, include those on the perfect crystal, and any on an element, but not those behind its hull of competing phases."]}}